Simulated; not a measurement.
{"formula": "MgCoNiAl", "space_group": "F-43m", "property": "plasma frequency and Fermi velocity", "method": {"name": "r²SCAN", "program": "The DFT code and BoltzTraP2 26.3.1", "known_error": "In our tests on 28 metals, its plasma frequencies missed the measured ones by 13% in the median and were mostly too high, most of all in the magnets Fe and FeSn, at 1.7 and 2.6 times the measured."}, "notes": ["BoltzTraP2 interpolated the bands from 189 irreducible k-points. The sums over the Fermi surface are at 300 K, without spin–orbit coupling, averaged over magnetic domains. The plasma frequency is Drude's, unscreened. All electrons are taken to have one mean free path λ, which isn't calculated. Correlations that make electrons heavier are left out.", "These are the figures of the magnetic order that is given, and can change much with that order.", "The remaining notes are on the crystal's structure and ground state.", "r²SCAN puts the magnetic metals Cr, Fe and Co too low in energy beside many of their compounds, so one that has been made can seem unstable, most of all where that element is among its competing phases.", "r²SCAN can give a metal moments that are too large, or that the real one lacks, and can choose the wrong order."], "values": {"plasma_frequency_eV": 4.41, "rms_fermi_velocity_1e5_m_per_s": 5.75, "resistivity_times_mean_free_path_1e-16_ohm_m2": 15.1}, "structure": {"cell": {"a": 5.854}, "sites": [["Mg", "4a", 0, 0, 0], ["Co", "4c", 0.25, 0.25, 0.25], ["Ni", "4d", 0.75, 0.75, 0.75], ["Al", "4b", 0.5, 0.5, 0.5]], "relaxed_in": "r²SCAN", "starting_structure": "a calculated one from the Open Quantum Materials Database"}, "ground_state": {"method": "r²SCAN", "program": "dft", "energy_above_hull_meV_per_atom": 83, "magnetic_order": "antiferromagnetic"}, "notes_on_the_results": {"notes": ["On their own k-mesh, these sums have 0.28 states per eV and atom at the Fermi level."]}, "run_times": {"this_property": ["r²SCAN single point with band energies, 3 runs (8 atoms, 2,048 k-points, spin-polarised): from 29 s (bands at 320 k-points) to 36 s (bands at 189 k-points) on 16 vCPUs (Intel Xeon), summing to 95 s.", "BoltzTraP2, band interpolation and Boltzmann transport, 2 runs (8 atoms, 10 bands): 7 s (84 irreducible k-points) and 9 s (189 irreducible k-points) on 4 vCPUs (AMD EPYC).", "Together these used 26 vCPU-minutes."]}}